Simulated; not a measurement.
{"formula": "In6GaBi2", "space_group": "Amm2", "property": "electric field gradients and quadrupole couplings", "method": {"name": "r²SCAN+rVV10", "program": "dft", "known_error": "In our tests on 74 crystals, 83 quadrupole couplings of various elements lay typically 10% from the measured ones, and within 25% four times in five, though small ones can be far off."}, "notes": ["The gradients are for atoms at rest. Vzz is the tensor's principal value of largest size. A coupling is the size of eQVzz/h, for the isotope's tabulated quadrupole moment Q (Stone, IAEA, INDC(NDS)-0833, 2021, and for Bi arXiv:2503.19488). A site's number counts its element's sites in the structure's order. The gradients are calculated with harder PAW data than usual, which can change the gradients at elements other than Bi by about a tenth.", "Spin–orbit coupling is left out, which can move the gradients at and beside In and Bi. In our tests it moved some heavy elements' by next to nothing, and Bi's in Bi₂Se₃ by over half."], "caution": "Some of these results are doubtful; see the notes after them.", "values": {"sites": {"In1": {"Vzz_1e21_V_per_m2": -8.8, "asymmetry": 0.81, "isotope": "115In", "quadrupole_coupling_size_MHz": 164, "highest_NQR_line_MHz": 25.8}, "In2": {"Vzz_1e21_V_per_m2": 3.06, "asymmetry": 0.39, "isotope": "115In", "quadrupole_coupling_size_MHz": 57.1, "highest_NQR_line_MHz": 9.4}, "In3": {"Vzz_1e21_V_per_m2": 4.47, "asymmetry": 0.53, "isotope": "115In", "quadrupole_coupling_size_MHz": 83.5, "highest_NQR_line_MHz": 13.6}, "In4": {"Vzz_1e21_V_per_m2": 3.63, "asymmetry": 0.42, "isotope": "115In", "quadrupole_coupling_size_MHz": 67.8, "highest_NQR_line_MHz": 11.1}, "Ga": {"Vzz_1e21_V_per_m2": 2.55, "asymmetry": 0.38, "isotope": "69Ga", "quadrupole_coupling_size_MHz": 10.5, "highest_NQR_line_MHz": 5.39}, "Bi": {"Vzz_1e21_V_per_m2": 20.6, "asymmetry": 0.22, "Vzz_axis": "towards a neighbouring In", "isotope": "209Bi", "quadrupole_coupling_size_MHz": 211, "highest_NQR_line_MHz": 35.0}}}, "structure": {"cell": {"a": 4.331, "b": 15.819, "c": 7.216}, "sites": [["In", "2a", 0, 0, 0], ["In", "2b", 0.5, 0, 0.3139], ["In", "4d", 0, 0.1896, 0.4513], ["In", "4e", 0.5, 0.1119, 0.7262], ["Ga", "2a", 0, 0, 0.5869], ["Bi", "4e", 0.5, 0.1785, 0.1242]], "relaxed_in": "r²SCAN+rVV10", "starting_structure": "a calculated one from the Alexandria database"}, "ground_state": {"method": "r²SCAN+rVV10", "program": "dft", "energy_above_hull_meV_per_atom": 67, "magnetic_order": "none"}, "notes_on_the_results": {"notes": ["By Löwdin's projections, Bi's p orbital along the axis of Vzz holds 0.98 electrons, and the two across it 1.07 each on average. These counts move charge from anions to cations, so they compare only between sites with like neighbours, and to about 0.03 electron. In our tests an imbalance of under 0.2 electron followed the gradient poorly.", "At In1, In2, In3, In4 and Ga, a coarser mesh of k-points may change the gradient by up to a quarter, or by 0.04 × 10²¹ V/m² where it is small.", "Where the asymmetry is near 1, Vzz's sign and axis say little."]}, "run_times": {"this_property": ["r²SCAN+rVV10 single point with electric field gradients, 2 runs (9 atoms, 800 eV cutoff): 72 s (792 k-points) and 2.6 min (1,620 k-points) on 16 vCPUs.", "r²SCAN+rVV10 single point (9 atoms, 384 k-points): 17 s on 16 vCPUs (AMD EPYC).", "Together these used 65 vCPU-minutes."]}}